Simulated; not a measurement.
{"formula": "AgGeF6", "space_group": "P-1", "property": "effective masses", "method": {"name": "r²SCAN without spin–orbit coupling or phonons, as the bare bands' conductivity masses, averaged over each edge's carriers at 300 K", "program": "The DFT code and BoltzTraP2 26.3.1", "known_error": "We have no test on magnets or on bands as narrow as its electrons' and holes', whose masses depend strongly on the functional, and whose real carriers often hop as small polarons."}, "notes": ["A carrier's mass is the harmonic mean over directions.", "The distance to the next band is the least at one k-point, among the states within 0.1 eV of the edge.", "The moments are held in their order, which a real crystal may have lost at 300 K. Another order, even of nearly the same energy, can halve or double a heavy mass.", "Values are capped at 50 mₑ. A heavier mass is only rough, and the interpolation's noise can make it far too light.", "The remaining notes are on the crystal's structure and ground state.", "r²SCAN can choose the wrong magnetic order, or give one to a crystal that really has none."], "caution": "Some of these results are doubtful; see the notes after them.", "values": {"electron_mass_mₑ": "over 50", "electron_masses_by_direction_mₑ": {"along a": 28, "at 5° from c": "over 50", "at 5° from the normal to the ac plane": "over 50"}, "electron_density_of_states_mass_mₑ": 27, "effective_density_of_conduction_states_at_300_K_per_cm3": 3.6e+21, "distance_to_the_next_conduction_band_of_its_spin_eV": 3.65, "hole_mass_mₑ": 28, "hole_masses_by_direction_mₑ": {"at 25° from the normal to the ab plane": 14, "at 3° from a": 37, "at 37° from c": "over 50"}, "hole_density_of_states_mass_mₑ": 16, "effective_density_of_valence_states_at_300_K_per_cm3": 1.5e+21, "distance_to_the_next_valence_band_of_its_spin_eV": 0.21}, "structure": {"cell": {"a": 4.942, "b": 5.149, "c": 5.339, "alpha": 65.15, "beta": 89.24, "gamma": 60.14}, "sites": [["Ag", "1a", 0, 0, 0], ["Ge", "1f", 0.5, 0, 0.5], ["F", "2i", 0.1286, 0.1491, 0.2681], ["F", "2i", 0.2654, 0.1597, 0.7273], ["F", "2i", 0.4513, 0.398, 0.2927]], "relaxed_in": "r²SCAN", "starting_structure": "a calculated one, made by putting other elements into a structure from the Materials Project or the Crystallography Open Database and relaxing it with the learned potential PET-OMat"}, "ground_state": {"method": "r²SCAN", "program": "dft", "energy_above_hull_meV_per_atom": 0, "magnetic_order": "antiferromagnetic"}, "notes_on_the_results": {"notes": ["Electrons: 27.5 mₑ along a, 130 at 5° from c and 570 at 5° from the normal to the ac plane, with a harmonic mean of 65. Their density-of-states mass, with all bands and valleys, is 27.4 mₑ. At the edge's own wavevector, the next band of its spin lies 6.06 eV higher. Among the states within 0.1 eV of the edge, that vertical distance falls to about 3.65 eV.", "Holes: 13.6 mₑ at 25° from the normal to the ab plane, 37.3 at 3° from a and 140 at 37° from c, with a harmonic mean of 27.9. Their density-of-states mass, with all bands and valleys, is 15.6 mₑ. At the edge's own wavevector, the next band of its spin lies 0.33 eV lower. Among the states within 0.1 eV of the edge, that vertical distance falls to about 0.21 eV.", "The gap of these bands, 1.16 eV, is well under HSE06's, 3.06, so their edges may be other states than the real ones, or have other shapes.", "The magnetic cell is twice as large as the crystal's primitive cell. That folds the bands, so the next band can be the same one, brought from another wavevector.", "The remaining notes are on the crystal's structure and ground state.", "Without a U, the gap in r²SCAN of a compound with moments on an open d shell can be several times too narrow."]}, "run_times": {"this_property": ["r²SCAN single point with band energies, 5 runs (16 atoms, 192 k-points, spin-polarised): from 11 s (bands at 72 k-points) to 35 s (bands at 320 k-points) on 16 vCPUs (AMD EPYC), summing to 1.8 min.", "BoltzTraP2, band interpolation and Boltzmann transport (16 atoms, 8 bands, 178 irreducible k-points): 6 s on 4 vCPUs (Intel Xeon).", "Together these used 30 vCPU-minutes."]}}